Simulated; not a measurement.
{"material": "amorphous SiO₂/largely crystalline HfO₂ with an oxide layer of 50% In and 50% Sn", "family": "dipole layers between amorphous silica and largely crystalline hafnia", "design": {"dopant": "Sn", "codopant": "In", "share": 50}, "added_cations_1e14_per_cm2": {"In": 3.63, "Sn": 3.63}, "method": "Learned potentials made this structure. NEP89 quenched the two films, and PET-MAD relaxed them, and then, with every mass set to 25 u, melted the middle of the stack at 5000 K, held it at 3200 K for 4.5 ps, cooled it to 1400 K in 9 ps and then to 100 K, and relaxed it. r²SCAN at 500 eV (PAW, Γ point, dipole correction) then relaxed it for up to 12 steps, towards 0.12 eV/Å. Atoms tagged 0 stayed where the potentials put them, and those tagged 2 moved as one body. The undoped stacks' and crystalline oxides' values were calculated beforehand in the DFT code, with the same PAW files. A threshold shift is the vacuum step of a blank, which is the same stack with a layer of HfO₂, less this stack's.", "check_against_measurements": "This method missed its check: for six elements, differences between mean shifts were 0.32 V off, where 0.25 was allowed and predicting no change gives 0.44. That supports a large change's direction, and not its size. The other quantities are unchecked. No measured shift was compared for In. No measured shift was compared for Sn.", "limits": "There is no silicon channel, gate metal or fixed charge, and the layer was put at the interface by hand. The potentials have no explicit long-range electrostatics. PET-MAD's energies favour large dipoles more than r²SCAN's do, so it probably exaggerates differences between layers. The slab's free faces can set its gap. The melt's height is fixed by an assumed volume for each oxide, which the added thickness mostly repeats.", "note": "This is one small glass. Its step scatters from glass to glass by 0.6 to 1.2 V, depending on the layer, so only the mean of many is a prediction. A state's shares are as the DFT code divides it among the atoms, and another division would give other shares.", "zero_of_the_shifts": "The blank only adds HfO₂ to HfO₂, which should shift nothing, yet its vacuum step lies 0.26 ± 0.05 V from that of the stack with no layer, for an unknown cause. So the zero of these shifts is unsure by about that much, and those from the blank were mostly more negative than the measured ones. This layer's mean shift is negative from the blank and positive from the stack with no layer, so the calculation doesn't show which way it moves a threshold.", "threshold_shift_of_all_cells_V": {"mean": -0.106, "standard_error": 0.069, "cells": 125, "mean_from_the_stack_with_no_layer": 0.149}, "r2SCAN": {"vacuum_step_hafnia_less_silica_eV": -2.074, "slab_gap_eV": 3.117, "highest_filled_state_shares": {"O": 0.96, "Si": 0.01, "Hf": 0.01, "Sn": 0.02, "In": 0.0}, "lowest_empty_state_shares": {"O": 0.59, "Si": 0.02, "Hf": 0.08, "Sn": 0.08, "In": 0.22}, "threshold_shift_V": 0.399, "largest_force_left_eV_per_angstrom": 0.085, "dopants": {"In": {"effective_coordination_number": 4.51, "oxygen_bond_angstrom": 2.123, "share_of_its_oxygens_on_Si": 0.43, "share_of_its_oxygens_on_Hf": 0.57}, "Sn": {"effective_coordination_number": 5.56, "oxygen_bond_angstrom": 2.062, "share_of_its_oxygens_on_Si": 0.43, "share_of_its_oxygens_on_Hf": 0.62}}, "Si_O_Si_bridges": 41, "oxygens_on_one_Si": 14, "O_O_bonds": 0}, "structure_from_the_learned_potentials": {"cell_angstrom": [10.5, 10.5, 29.0], "elements": "O O O Si O O O Si Si Si O O O O Si O O O O O O O O O O Si Si O O O Si Si O Si O O Si O O O Si Si Si O Si O O Si O O O O O O O O Si O Si O O Si Si O Si O Si Si O Si O O O Hf O O Hf O O Hf O O O Hf O O Hf Hf Hf O O Hf Hf O O O Hf Hf O O O O O O O Hf O Hf Hf Hf O O O O O O O Hf O O Hf O O Hf O Hf O O O Hf Hf O Hf O O O O O O O O Hf Hf O O Sn O O In O O O O In O Sn O Sn O In O Sn O O In O", "tags": "1001110110101101100000101001101011100010000010100111001000101100001101112212211111121222211122112122221221111212122211112211211111112121122221211111111111111111111111", "positions_angstrom": [[6.149, 9.379, 12.441], [8.244, 7.063, 5.058], [1.873, 1.411, 6.877], [10.073, 8.418, 14.728], [7.521, 3.853, 11.499], [2.365, 6.488, 10.116], [1.326, 9.439, 7.146], [7.206, 5.405, 10.954], [10.027, 2.66, 9.565], [7.905, 9.722, 8.353], [4.262, 8.72, 14.564], [9.821, 8.393, 6.336], [8.376, 6.354, 11.574], [2.867, 5.978, 15.658], [4.308, 3.884, 6.266], [2.305, 0.822, 11.577], [9.384, 4.144, 9.318], [9.495, 9.501, 8.683], [7.973, 9.884, 5.143], [5.726, 4.216, 5.543], [7.394, 2.097, 5.41], [3.8, 10.243, 7.371], [0.262, 1.799, 12.832], [7.485, 3.846, 7.46], [7.362, 5.688, 9.342], [7.238, 3.66, 5.847], [0.405, 1.994, 6.626], [0.914, 2.834, 10.466], [4.795, 4.48, 18.27], [1.698, 5.361, 7.613], [6.16, 10.208, 11.029], [2.68, 9.256, 7.994], [3.461, 4.004, 10.283], [3.009, 10.053, 10.891], [9.178, 1.547, 10.345], [7.784, 0.582, 7.472], [1.443, 4.853, 6.082], [3.001, 4.612, 5.572], [5.853, 2.936, 9.794], [8.394, 4.509, 5.068], [8.338, 4.94, 8.317], [3.43, 1.327, 7.267], [1.965, 6.646, 8.552], [0.536, 7.417, 8.609], [9.432, 7.482, 12.015], [4.382, 4.26, 7.87], [5.188, 2.799, 12.346], [0.031, 8.687, 7.739], [7.431, 8.528, 7.315], [2.314, 9.774, 9.471], [4.588, 10.334, 10.674], [6.902, 1.112, 11.482], [0.649, 3.451, 5.99], [0.347, 5.81, 5.279], [6.969, 9.704, 9.704], [4.195, 2.248, 6.179], [9.213, 5.822, 5.594], [9.158, 5.789, 7.221], [6.426, 2.667, 11.286], [9.852, 1.128, 5.746], [3.05, 6.325, 12.601], [1.535, 2.242, 11.854], [8.248, 0.815, 5.919], [3.086, 7.684, 7.934], [8.273, 8.459, 5.899], [10.147, 2.132, 8.022], [2.106, 7.183, 11.57], [4.394, 3.322, 9.188], [3.798, 1.894, 8.739], [5.579, 9.58, 13.966], [2.661, 8.71, 11.735], [5.661, 5.67, 11.279], [9.182, 1.2, 21.666], [5.259, 10.036, 22.367], [6.952, 0.921, 17.391], [3.985, 2.894, 23.565], [5.458, 6.357, 22.054], [7.53, 3.574, 17.806], [7.645, 6.181, 18.539], [3.361, 1.139, 19.514], [9.964, 9.861, 19.658], [0.12, 3.038, 16.146], [2.09, 6.643, 20.451], [2.878, 7.919, 23.311], [2.345, 8.953, 17.104], [1.09, 4.57, 21.872], [5.352, 2.824, 22.024], [7.812, 1.157, 23.202], [0.42, 6.566, 21.854], [8.562, 1.479, 15.026], [10.236, 9.882, 14.024], [8.925, 7.707, 19.329], [2.638, 4.573, 23.174], [3.439, 9.874, 23.76], [8.869, 3.88, 21.371], [7.311, 7.253, 20.952], [0.02, 2.768, 22.131], [0.817, 9.838, 18.18], [6.057, 8.305, 22.856], [6.907, 6.144, 23.552], [3.844, 4.477, 21.529], [6.372, 4.542, 21.647], [8.889, 8.397, 15.883], [8.772, 9.678, 23.165], [1.184, 8.514, 22.402], [8.601, 4.48, 19.469], [4.409, 0.58, 17.768], [3.54, 8.148, 19.675], [6.068, 9.995, 18.616], [8.033, 7.778, 22.726], [8.205, 5.194, 15.193], [9.181, 2.827, 23.684], [9.182, 7.495, 13.658], [1.507, 2.903, 23.736], [1.608, 6.328, 23.615], [1.162, 0.911, 22.196], [2.323, 9.804, 19.763], [5.647, 6.32, 18.095], [2.547, 3.162, 12.739], [4.854, 6.382, 20.041], [10.269, 10.007, 21.603], [3.912, 7.947, 21.653], [1.8, 1.166, 18.043], [4.105, 2.467, 14.198], [6.196, 0.214, 23.942], [5.702, 2.676, 17.742], [4.985, 9.81, 20.257], [9.99, 3.133, 19.097], [5.79, 6.523, 16.138], [3.097, 5.067, 19.56], [1.025, 3.076, 17.944], [9.57, 8.074, 21.273], [7.944, 4.47, 23.05], [10.147, 0.14, 16.749], [6.475, 1.095, 21.638], [9.828, 5.932, 19.972], [4.936, 2.746, 15.947], [6.706, 2.909, 23.532], [9.337, 6.203, 23.062], [3.862, 1.097, 21.688], [4.063, 6.185, 23.573], [7.448, 6.95, 14.994], [2.737, 1.293, 23.335], [2.513, 3.029, 19.542], [4.457, 4.557, 13.975], [4.094, 4.654, 12.0], [6.775, 9.336, 15.06], [7.784, 9.058, 18.255], [8.542, 3.373, 15.906], [6.062, 6.97, 13.642], [3.314, 6.712, 18.22], [5.166, 2.165, 19.65], [0.854, 7.659, 15.233], [3.488, 10.245, 15.957], [0.195, 7.796, 18.12], [1.701, 6.894, 16.93], [1.555, 4.991, 17.993], [8.195, 10.337, 16.224], [0.51, 7.102, 11.861], [9.504, 0.344, 11.952], [5.115, 8.353, 18.161], [4.323, 6.54, 14.543], [2.489, 1.325, 15.02], [9.122, 8.949, 11.46], [0.345, 1.275, 14.94], [4.963, 0.583, 14.188]]}, "structure_after_r2SCAN": {"cell_angstrom": [10.5, 10.5, 29.0], "elements": "O O O Si O O O Si Si Si O O O O Si O O O O O O O O O O Si Si O O O Si Si O Si O O Si O O O Si Si Si O Si O O Si O O O O O O O O Si O Si O O Si Si O Si O Si Si O Si O O O Hf O O Hf O O Hf O O O Hf O O Hf Hf Hf O O Hf Hf O O O Hf Hf O O O O O O O Hf O Hf Hf Hf O O O O O O O Hf O O Hf O O Hf O Hf O O O Hf Hf O Hf O O O O O O O O Hf Hf O O Sn O O In O O O O In O Sn O Sn O In O Sn O O In O", "tags": "1001110110101101100000101001101011100010000010100111001000101100001101112212211111121222211122112122221221111212122211112211211111112121122221211111111111111111111111", "positions_angstrom": [[6.202, 9.545, 12.462], [8.244, 7.063, 5.058], [1.873, 1.411, 6.877], [10.068, 8.631, 14.668], [7.526, 3.95, 11.476], [2.376, 6.524, 10.122], [1.326, 9.439, 7.146], [7.224, 5.498, 10.933], [10.05, 2.696, 9.547], [7.905, 9.722, 8.353], [4.284, 8.914, 14.512], [9.821, 8.393, 6.336], [8.393, 6.443, 11.563], [2.891, 6.252, 15.599], [4.308, 3.884, 6.266], [2.338, 0.936, 11.549], [9.39, 4.168, 9.31], [9.495, 9.501, 8.683], [7.973, 9.884, 5.143], [5.726, 4.216, 5.543], [7.394, 2.097, 5.41], [3.8, 10.243, 7.371], [0.302, 1.957, 12.793], [7.485, 3.846, 7.46], [7.383, 5.741, 9.322], [7.238, 3.66, 5.847], [0.405, 1.994, 6.626], [0.949, 2.911, 10.411], [4.829, 4.857, 18.236], [1.698, 5.361, 7.613], [6.176, 10.302, 11.014], [2.68, 9.256, 7.994], [3.472, 4.036, 10.271], [3.006, 10.142, 10.873], [9.211, 1.601, 10.357], [7.784, 0.582, 7.472], [1.443, 4.853, 6.082], [3.001, 4.612, 5.572], [5.861, 2.995, 9.772], [8.394, 4.509, 5.068], [8.338, 4.94, 8.317], [3.43, 1.327, 7.267], [1.965, 6.646, 8.552], [0.536, 7.417, 8.609], [9.454, 7.571, 11.981], [4.382, 4.26, 7.87], [5.207, 2.929, 12.33], [0.031, 8.687, 7.739], [7.431, 8.528, 7.315], [2.319, 9.82, 9.459], [4.594, 10.384, 10.687], [6.902, 1.216, 11.439], [0.649, 3.451, 5.99], [0.347, 5.81, 5.279], [6.972, 9.744, 9.707], [4.195, 2.248, 6.179], [9.213, 5.822, 5.594], [9.158, 5.789, 7.221], [6.432, 2.766, 11.267], [9.852, 1.128, 5.746], [3.083, 6.456, 12.57], [1.571, 2.366, 11.81], [8.248, 0.815, 5.919], [3.086, 7.684, 7.934], [8.273, 8.459, 5.899], [10.147, 2.132, 8.022], [2.105, 7.276, 11.548], [4.39, 3.327, 9.18], [3.798, 1.894, 8.739], [5.604, 9.78, 13.961], [2.622, 8.812, 11.728], [5.681, 5.79, 11.252], [9.198, 1.628, 21.579], [5.275, 10.464, 22.28], [6.967, 1.301, 17.291], [4.001, 3.322, 23.478], [5.474, 6.785, 21.967], [7.548, 3.938, 17.763], [7.694, 6.585, 18.444], [3.371, 1.508, 19.444], [9.985, 10.297, 19.571], [0.13, 3.296, 16.095], [2.123, 7.054, 20.374], [2.894, 8.347, 23.224], [2.391, 9.27, 17.076], [1.106, 4.998, 21.784], [5.368, 3.251, 21.937], [7.828, 1.585, 23.115], [0.436, 6.994, 21.767], [8.572, 1.692, 14.968], [10.211, 10.088, 13.95], [8.955, 8.1, 19.24], [2.654, 5.0, 23.087], [3.455, 10.302, 23.672], [8.879, 4.291, 21.287], [7.322, 7.686, 20.856], [0.036, 3.196, 22.044], [0.852, 10.197, 18.119], [6.073, 8.733, 22.769], [6.923, 6.572, 23.465], [3.86, 4.905, 21.442], [6.388, 4.97, 21.56], [8.902, 8.616, 15.825], [8.788, 10.106, 23.078], [1.2, 8.942, 22.314], [8.637, 4.877, 19.389], [4.412, 0.902, 17.705], [3.56, 8.535, 19.588], [6.076, 10.393, 18.532], [8.049, 8.206, 22.639], [8.212, 5.402, 15.183], [9.197, 3.254, 23.597], [9.212, 7.653, 13.624], [1.523, 3.33, 23.649], [1.624, 6.756, 23.528], [1.178, 1.339, 22.109], [2.331, 10.184, 19.714], [5.685, 6.691, 18.04], [2.564, 3.312, 12.694], [4.87, 6.791, 19.964], [10.285, 10.435, 21.516], [3.928, 8.375, 21.566], [1.803, 1.535, 17.988], [4.101, 2.67, 14.163], [6.212, 0.642, 23.855], [5.723, 3.059, 17.674], [4.991, 10.209, 20.171], [10.037, 3.55, 19.031], [5.799, 6.777, 16.084], [3.123, 5.445, 19.485], [1.059, 3.447, 17.865], [9.584, 8.504, 21.182], [7.96, 4.898, 22.962], [10.177, 0.395, 16.652], [6.491, 1.523, 21.551], [9.841, 6.34, 19.915], [4.884, 3.027, 15.918], [6.722, 3.337, 23.445], [9.353, 6.631, 22.975], [3.878, 1.525, 21.601], [4.079, 6.613, 23.486], [7.478, 7.151, 14.949], [2.753, 1.721, 23.248], [2.538, 3.411, 19.476], [4.483, 4.745, 13.92], [4.108, 4.787, 11.943], [6.776, 9.563, 15.079], [7.832, 9.481, 18.127], [8.545, 3.57, 15.868], [6.105, 7.156, 13.59], [3.364, 7.072, 18.141], [5.185, 2.527, 19.552], [0.889, 7.948, 15.181], [3.553, 10.496, 15.894], [0.226, 8.164, 18.072], [1.758, 7.233, 16.859], [1.57, 5.37, 17.918], [8.206, 10.573, 16.214], [0.521, 7.148, 11.849], [9.559, 0.428, 11.955], [5.183, 8.724, 18.077], [4.352, 6.732, 14.457], [2.493, 1.548, 14.973], [9.185, 9.033, 11.409], [0.358, 1.521, 14.881], [4.988, 0.786, 14.199]]}, "run_times": ["melt and quench of 2 cells with the learned potential PET-MAD, 64 runs (166 atoms): 2,500 to 6,075 s each on 4 vCPUs (AMD EPYC, Intel Xeon).", "r²SCAN relaxation, 127 runs (166 atoms): 131 to 1,155 s each on 16 vCPUs (AMD EPYC, Intel Xeon).", "HSE06 single point, 4 runs (166 atoms): 437 to 1,219 s each on 16 vCPUs (AMD EPYC, Intel Xeon)."]}